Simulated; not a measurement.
{"formula": "MnI2", "space_group": "P-3m1", "property": "infrared spectrum", "method": {"name": "r²SCAN+U+rVV10 (U = 1.7 eV on Mn), from the harmonic vibrations at Γ and the Born charges, with those charges from Berry phases, and with the electronic permittivity in HSE06", "program": "dft", "known_error": "In our tests of r²SCAN on 200 measured infrared and Raman lines of 41 crystals, half of the frequencies were within 1.6% and nine in ten within 7%, soft ones worst, but no intensity was compared with a measurement; none of those tests was on a magnet."}, "notes": ["By symmetry, the optical modes are A1g + Eg, seen in Raman spectra alone; and A2u + Eu, seen in infrared spectra alone.", "Only a few kinds of bond are examined in naming a mode's motion, so it may also stretch others.", "The lines are at their harmonic, transverse frequencies. Stability away from Γ wasn't calculated. Intensities are areas, averaged over directions and for a mole of the formula as it's written. A relative one has the largest as 100, and is null where symmetry forbids the line. Brackets give the direction of the field that is absorbed. Only the main shares of the kinetic energy are given.", "The values leave out spin–orbit coupling.", "The remaining notes are on the crystal's structure and ground state.", "In our tests on five chlorides and bromides, the gap in r²SCAN with a U was up to 1.5 eV too narrow.", "With spin–orbit coupling a gap in r²SCAN+U+rVV10 is usually too narrow, so it needn't be nearer the real one than the gap without.", "r²SCAN+U+rVV10 can choose the wrong magnetic order, or give one to a crystal that really has none."], "caution": "Some of these results are doubtful; see the notes after them.", "structure": {"cell": {"a": 4.144, "c": 6.843}, "sites": [["Mn", "1a", 0, 0, 0], ["I", "2d", "1/3", "2/3", 0.2438]], "relaxed_in": "r²SCAN+U+rVV10 (U = 1.7 eV on Mn)", "starting_structure": "a calculated one from the Materials Project"}, "values": {"infrared_active_lines": 2, "strongest_line_cm-1": 120, "its_intensity_km_per_mol": 316, "total_intensity_km_per_mol": 366, "highest_polar_longitudinal_frequency_cm-1": 201, "lines": [{"frequency_cm-1": 66, "symmetry": "Eg", "relative_intensity": null, "raman_active": true, "kinetic_energy": "I 100%"}, {"frequency_cm-1": 114, "symmetry": "A1g", "relative_intensity": null, "raman_active": true, "kinetic_energy": "I 100%"}, {"frequency_cm-1": 120, "symmetry": "Eu (⊥ c)", "relative_intensity": 100, "raman_active": false, "kinetic_energy": "Mn 82%, I 18%", "motion": "stretches Mn–I"}, {"frequency_cm-1": 185, "symmetry": "A2u (∥ c)", "relative_intensity": 16, "raman_active": false, "kinetic_energy": "Mn 82%, I 18%", "motion": "stretches Mn–I"}]}, "ground_state": {"method": "r²SCAN+U+rVV10", "program": "dft", "energy_above_hull_meV_per_atom": 0, "magnetic_order": "antiferromagnetic"}, "notes_on_the_results": {"notes": ["Those differ slightly, which adds to the error of any difference between the runs, and can by itself fail a check.", "The field's k-mesh was a little too coarse. So HSE06's response is corrected by half of the change that PBEsol+U shows from that mesh to a converged one, since HSE06's electronic permittivity changed by about that share in our tests. Uncorrected, the mean electronic permittivity is 4.48. In our tests HSE06's electronic permittivity was 5% below the measured one in MnO, and 7 to 25% below PBEsol+U's in four oxides.", "The Born charges, as means over directions and each element's atoms, are 2.31 for Mn and −1.16 for I. A line's dipole needn't follow from the mean Born charges, since their principal values run from 1.52 to 2.71 for Mn and from −1.35 to −0.76 for I."]}, "run_times": {"this_property": ["r²SCAN+U+rVV10 finite-difference Γ-point phonons with their ground state (6 atoms, 72 k-points, spin-polarised): 43 s on 16 vCPUs (AMD EPYC).", "r²SCAN+U+rVV10 single point with Berry-phase polarisation, 4 runs (6 atoms, 72 k-points, spin-polarised): 10 to 22 s each on 4 vCPUs (Intel Xeon), summing to 75 s.", "HSE06 single point (6 atoms, 36 k-points, spin-polarised): 27 s on 16 vCPUs (Intel Xeon).", "HSE06 DFPT permittivity and Born charges with their ground state (6 atoms, 36 k-points, spin-polarised): 6.6 min on 32 vCPUs (AMD EPYC).", "PBEsol+U single point, 2 runs (6 atoms, spin-polarised): 8 s (72 k-points) and 8 s (225 k-points) on 4 vCPUs.", "PBEsol+U single point with band energies, 2 runs (6 atoms, 225 k-points, spin-polarised): 10 s (bands at 20 k-points) and 17 s (bands at 60 k-points) on 4 vCPUs (Intel Xeon).", "PBEsol+U DFPT permittivity and Born charges with their ground state (6 atoms, 36 k-points, spin-polarised): 59 s on 4 vCPUs (Intel Xeon).", "PBEsol+U DFPT permittivity and Born charges with their ground state (6 atoms, 98 k-points, further k-points of its own for the field's response, spin-polarised): 31 s on 16 vCPUs (Intel Xeon).", "Together these used 4.2 vCPU-hours."]}}